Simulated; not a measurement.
{"formula": "Li2NiO2", "space_group": "Immm", "property": "Seebeck coefficient against doping and temperature", "of": {"carriers": "holes"}, "method": {"name": "Boltzmann equation at a constant relaxation time, on HSE06's bands with spin–orbit coupling, as our own script fitted them to its levels and r²SCAN's", "program": "The DFT code and BoltzTraP2 26.3.1", "known_error": "In our only tests with gaps over 1 eV in r²SCAN, on three oxides and TiCoSb, whose gaps reach 2.2 eV, it fell short of all 14 measured coefficients, typically by a third."}, "notes": ["BoltzTraP2 interpolated the bands from 368 k-points that symmetry leaves distinct, and misses further points near the edges by about 1 meV.", "Each mass is that of one parabolic band with as many holes and the same conductivity or Seebeck coefficient.", "The values without an axis are for grains of all orientations side by side.", "While one sign of carrier conducts, the coefficient depends on how the relaxation time changes with energy, and not on its length. The second set of values has scattering in proportion to the density of states, which in doped crystals missed measurements by more, nearly always falling short, and sometimes had the wrong sign.", "Doping only moves the Fermi level in the static crystal's bands, which is crude at 10²¹ per cm³. Phonon drag and polarons are left out, and whether the crystal can be so doped or so heated isn't calculated.", "The remaining notes are on the crystal's structure and ground state.", "A real form can lie above another if it is made at high pressure or temperature. DFT can also misrank two forms, as r²SCAN puts rutile above anatase, and hcp Co above bcc.", "In a compound of low-spin Fe, Co or Ni without moments, the gap in r²SCAN+U can be too wide as well as too narrow."], "caution": "Some of these results are doubtful; see the notes after them.", "structure": {"cell": {"a": 2.769, "b": 3.738, "c": 8.918}, "sites": [["Li", "4i", 0, 0, 0.2995], ["Ni", "2a", 0, 0, 0], ["O", "4j", 0.5, 0, 0.1423]], "relaxed_in": "r²SCAN+U (U = 2.4 eV on Ni)", "starting_structure": "a measured one from the Crystallography Open Database"}, "values": {"net_doping_per_cm3": [1e+18, 1e+19, 1e+20, 1e+21], "seebeck_coefficient_microvolt_per_K": {"300 K": [727, 528, 333, 160], "600 K": [831, 632, 435, 244], "900 K": [882, 684, 486, 290]}, "seebeck_coefficient_with_scattering_by_density_of_states_microvolt_per_K": {"300 K": [661, 463, 267, 91], "600 K": [760, 561, 364, 178], "900 K": [822, 624, 426, 234]}, "seebeck_coefficient_by_axis_microvolt_per_K": {"a": {"300 K": [742, 544, 348, 177], "600 K": [848, 650, 452, 259], "900 K": [892, 694, 496, 299]}, "b": {"300 K": [823, 625, 428, 232], "600 K": [883, 685, 486, 285], "900 K": [934, 737, 539, 341]}, "c": {"300 K": [700, 502, 305, 124], "600 K": [788, 590, 392, 201], "900 K": [838, 640, 442, 247]}}, "conductivity_over_relaxation_time_1e18_per_ohm_m_s": {"300 K": [0.0096, 0.096, 0.95, 9.1], "600 K": [0.0083, 0.083, 0.82, 8.0], "900 K": [0.0072, 0.072, 0.72, 7.0]}, "conductivity_over_relaxation_time_by_axis_1e18_per_ohm_m_s": {"a": {"300 K": [0.014, 0.14, 1.4, 15], "600 K": [0.014, 0.14, 1.4, 14], "900 K": [0.013, 0.13, 1.3, 13]}, "b": {"300 K": [0.0014, 0.014, 0.14, 1.9], "600 K": [0.0021, 0.021, 0.22, 2.3], "900 K": [0.0024, 0.024, 0.24, 2.4]}, "c": {"300 K": [0.013, 0.13, 1.3, 11], "600 K": [0.0084, 0.084, 0.83, 7.4], "900 K": [0.006, 0.06, 0.59, 5.5]}}, "fermi_level_below_the_valence_band_top_eV": {"300 K": [-0.15, -0.09, -0.03, 0.05], "600 K": [-0.37, -0.25, -0.13, 0.0], "900 K": [-0.61, -0.43, -0.25, -0.07]}, "conductivity_mass_in_electron_masses": {"300 K": [2.9, 2.9, 3.0, 3.1], "600 K": [3.4, 3.4, 3.4, 3.5], "900 K": [3.9, 3.9, 3.9, 4.0]}, "seebeck_mass_in_electron_masses": {"300 K": [6.1, 6.1, 6.1, 6.7], "600 K": [6.8, 6.8, 6.8, 6.9], "900 K": [6.7, 6.8, 6.8, 6.8]}, "highest_power_factor_over_relaxation_time_1e10_W_per_m_K2_s": {"300 K": 23, "600 K": 47, "900 K": 59}, "doping_at_that_power_factor_per_cm3": {"300 K": 1e+21, "600 K": 1e+21, "900 K": 1e+21}, "seebeck_coefficient_at_that_power_factor_microvolt_per_K": {"300 K": 160, "600 K": 244, "900 K": 290}, "gap_of_these_bands_eV": 3.79}, "ground_state": {"method": "r²SCAN+U", "program": "dft", "energy_above_hull_meV_per_atom": 56, "magnetic_order": "none"}, "notes_on_the_results": {"notes": ["The bands are r²SCAN's, corrected by a fit to HSE06's own levels at 79 k-points. Near the edges the fit misses a point that is left out of it by about 5 meV, on average.", "The bands have a gap of 3.79 eV, against a gap of 1.18 eV in r²SCAN with spin–orbit coupling.", "Within 0.3 eV of their top, the valence bands have maxima at the zone-boundary point k = (0, 0, 1) (one valley) and at the zone-boundary point k = (0.5, 0.5, 0) (2 valleys, 0.07 eV lower). Here k is in the reciprocal axes of the conventional cell. Valleys with a barrier of under 15 meV between them count as one.", "The highest power factor is sought among the dopings of 10¹⁷ to 10²¹ per cm³ that give the coefficient the carriers' own sign, and leave the Fermi level within 0.5 eV of the gap. At 300, 600 and 900 K it is still rising at one of those limits.", "The remaining notes are on the crystal's structure and ground state.", "The crystal lies 56 meV per atom above another structure of this formula, one from the Materials Project in space group P-3m1."]}, "run_times": {"this_property": ["r²SCAN single point, 2 runs (5 atoms): 4 s (200 k-points) and 8 s (972 k-points) on 4 vCPUs (AMD EPYC).", "r²SCAN single point with band energies, 3 runs (5 atoms, 200 k-points): from 4 s (bands at 15 k-points) to 6 s (bands at 38 k-points) on 4 vCPUs (AMD EPYC), summing to 15 s.", "r²SCAN+SOC single point with band energies, 2 runs (5 atoms, 200 k-points): 8 s (bands at 166 k-points) and 9 s (bands at 215 k-points) on 16 vCPUs (AMD EPYC).", "r²SCAN+SOC single point with band energies, 2 runs (5 atoms, 200 k-points, bands at 31 k-points): 10 to 11 s each on 4 vCPUs (Intel Xeon).", "Gaussian-process model of a hybrid's correction to the bands, 3 runs: 2 s each on 4 vCPUs (AMD EPYC), summing to 6 s.", "HSE06+SOC single point with band energies, 2 runs (5 atoms, 144 k-points, light settings): 18 s (bands at 28 k-points) and 18 s (bands at 20 k-points) on 16 vCPUs (AMD EPYC).", "BoltzTraP2, band interpolation and Boltzmann transport (5 atoms, 4 bands, 368 irreducible k-points): 8 s on 4 vCPUs (AMD EPYC).", "BoltzTraP2, band interpolation and search for valleys (5 atoms, 4 bands, 368 irreducible k-points): 4 s on 4 vCPUs (AMD EPYC).", "Together these used 19 vCPU-minutes."]}}